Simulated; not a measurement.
{"what": "The passage of one Pb atom through graphene with a Stone–Wales defect.", "series": ["Metals through graphene with a Stone–Wales defect (the metal changes)", "Pb through openings in graphene (the opening changes)", "Pb through sheets with a Stone–Wales defect (the sheet changes)"], "method": "Plane-wave PAW DFT in our DFT code, with a smooth cutoff about 390 eV, Gaussian smearing of 0.05 eV, a dipole correction and a search for lower electronic states at each minimum and top. Structures, and every value that names no other method, are from r²SCAN+rVV10 on a shifted 2×2 k-mesh, at its own lattice constant. The values of HSE06+rVV10, rev-vdW-DF2, RPBE are single points at those structures, and not their own minima or saddles. HSE06's rVV10 has our DFT code's own fitted damping. RPBE has no dispersion. Each value under energies includes the change that r²SCAN+rVV10 gave on a shifted 4×4 k-mesh. The periodic cell is neutral, with one guest, and the sheet free-standing, with no substrate, metal film or field. Energies are static, with no zero-point or thermal terms, and with collinear spin and no spin–orbit coupling.", "search": "The learned potential PET-MAD-S 1.6 proposed the structures: it dropped the atom on up to ten spots of each face (or of one, where they're alike) and put it at 16 random places in the sheet, all within 2.5 Å of the defect's middle, and relaxed 14 ways through, of which 1 had its minima relaxed in DFT. The minima and tops given here were then relaxed in r²SCAN+rVV10, with every atom free and the cell fixed, the tops by a climbing elastic band. The atom was also dropped into the widest channel in r²SCAN+rVV10 itself. The path is the lowest over all those hops, which may be joined through copies by symmetry. Hops that looked far lower than the highest weren't climbed. No path was tried on which the atom stays behind in place of one of the sheet's, so a lower route may exist.", "lab_check": "The barriers are unchecked, as we found no measured one for a metal's passage through a known opening. Against related measurements, mostly on supported sheets or bulk crystals, r²SCAN+rVV10 missed two of our marks. Taking a top under the free atom's energy plus 0.3 eV as passable, it gave 4 of 5 reported outcomes (3 of them inferred with DFT's help), but not the only one that was blocked, Au at bilayer silica. For K on graphene it gave a binding 46% (0.46 eV) stronger, and a height just over 7% lower, than those on graphite, against marks of 25% and 7%. It met our marks on 6 bond lengths in graphene's holes (1.2% off on average; 4 are EXAFS fits of N-doped carbon powders) and on adatoms' sites and magnetism (5 of 6 right, but not Co's site).", "known_errors": "The search can miss a lower path or minimum. A second one, with other random starts and twice the effort, moved 5 of 58 random cases' barriers by over 0.1 eV: one down by 0.4 eV (53%), and four up by 8 to 14%. Another learned potential led DFT to a barrier over 0.1 eV lower in 2 of 27 (by 4 to 5%), and to such a deeper minimum in 1 of 28 (by 7% of its binding). Cells about twice as large moved 10 barriers by 0.05 eV on average (1.5% of their mean, but 45% of the smallest), and their binding energies by up to 7%, though the cases that depend most on the k-mesh weren't among them. In 4 cases VASP, on the same structures, differed by up to 0.02 eV in the barrier (at most 8%) and up to 0.13 eV in the binding energy (29% of that one).", "definitions": "A minimum counts if the guest has pulled none of the sheet's atoms from its place and lies within 3.3 Å of the defect's axis, or else only where no other was found. A landing is the lowest such one that an atom dropped from that side relaxed into, which can lie within the sheet, or at which the proposed paths stopped at over 0.5 Å from the middle on that side, if the way from there has the same top. A barrier is the path's top over that landing, so it leaves out the energy to get away again afterwards. The binding energy is the free atom's and the empty sheet's, less that of the deepest minimum that counts, which needn't lie on the path. A height is over the sheet's middle plane, as that lies about the atom. The solid metal is fcc Pb.", "empty_sheet": {"cell": "C72", "unstrained_lattice_constant_A": 2.455, "faces_are_alike": true, "widest_straight_channel_radius_to_the_nuclei_A": 1.5, "buckling_A": 1.22, "cell_moment_muB": {"r²SCAN+rVV10": 0.0, "HSE06+rVV10": 0.0, "rev-vdW-DF2": 0.0, "RPBE": 0.0}, "work_function_of_the_upper_face_eV": 4.31, "about": "This is the lowest form that was found from starts near the plain cut. One whose atoms have hopped to other sites could be lower.", "largest_move_as_the_opening_relaxed_A": 0.65}, "free_atom_moment_muB": {"r²SCAN+rVV10": 2.0, "HSE06+rVV10": 2.0, "rev-vdW-DF2": 2.0, "RPBE": 2.0}, "energies": {"barrier_from_above_eV": {"r²SCAN+rVV10": 8.37, "HSE06+rVV10": 8.56, "rev-vdW-DF2": 8.38, "RPBE": 8.48}, "binding_energy_eV": {"r²SCAN+rVV10": 1.02, "HSE06+rVV10": 1.14, "rev-vdW-DF2": 1.22, "RPBE": 0.58}, "top_over_the_free_atom_eV": {"r²SCAN+rVV10": 7.35, "HSE06+rVV10": 7.42, "rev-vdW-DF2": 7.16, "RPBE": 7.9}, "deepest_minimum_over_the_solid_metal_eV": {"r²SCAN+rVV10": 2.08}, "top_over_the_solid_metal_eV": {"r²SCAN+rVV10": 10.45}, "deepest_minimum_over_an_adatom_on_the_perfect_sheet_eV": {"r²SCAN+rVV10": -0.55, "HSE06+rVV10": -0.68, "rev-vdW-DF2": -0.75, "RPBE": -0.61}, "top_over_an_adatom_on_the_perfect_sheet_eV": {"r²SCAN+rVV10": 7.82, "HSE06+rVV10": 7.88, "rev-vdW-DF2": 7.63, "RPBE": 7.87}}, "agreement": {"barrier_from_above": "The 4 functionals span 0.19 eV (2% of r²SCAN+rVV10's value), and agree on the sign.", "binding_energy": "The 4 functionals span 0.64 eV (63% of r²SCAN+rVV10's value), and agree on the sign.", "top_over_the_free_atom": "The 4 functionals span 0.74 eV (10% of r²SCAN+rVV10's value), and agree on the sign."}, "rates": {"about": "log₁₀ of the passages a second of an atom at the upper landing, by Arrhenius's law with an assumed, and not calculated, attempt frequency of 10¹³ per second. It leaves out getting away on the far side, and the atom's leaving by easier ways.", "at_100_C": {"r²SCAN+rVV10": -100.0, "HSE06+rVV10": -102.6, "rev-vdW-DF2": -100.2, "RPBE": -101.5, "spread_in_decades": 2.6}, "at_400_C": {"r²SCAN+rVV10": -49.7, "HSE06+rVV10": -51.1, "rev-vdW-DF2": -49.7, "RPBE": -50.5, "spread_in_decades": 1.4}}, "landing_from_above": {"height_A": 2.48, "nearest_neighbours_A": {"C": [2.39, 2.4]}, "guest_hirshfeld_moment_muB": 0.0, "guest_bader_charge_e": 0.72, "largest_move_of_a_sheet_atom_A": 0.34, "cell_moment_muB": {"r²SCAN+rVV10": 0.0, "HSE06+rVV10": 0.0, "rev-vdW-DF2": 0.0, "RPBE": 0.0}, "work_function_of_the_upper_face_eV": 3.77}, "top_of_the_path": {"height_A": -0.18, "nearest_neighbours_A": {"C": [1.98, 1.99, 2.15]}, "guest_hirshfeld_moment_muB": 0.0, "guest_bader_charge_e": 1.21, "sheet_bonds_opened": ["C–C from 1.47 to 3.36 Å", "C–C from 1.47 to 3.56 Å"], "largest_move_of_a_sheet_atom_A": 3.0, "cell_moment_muB": {"r²SCAN+rVV10": 0.0, "HSE06+rVV10": 0.0, "rev-vdW-DF2": 0.0, "RPBE": 0.0}, "work_function_of_the_upper_face_eV": 4.23, "energy_of_bending_the_sheet_alone_eV": 9.41}, "path": {"about": "From above to below, in r²SCAN+rVV10, without the finer mesh. Energies count from the landing from above, and the images' include the smearing's entropy.", "steps": [{"minimum_eV": 0.0, "height_A": 2.48, "nearest_neighbours_A": {"C": [2.39, 2.4]}}, {"hop": "climbed", "top_eV": 8.39, "images_height_A": [2.48, 2.27, 2.2, 2.03, 1.81, -0.18, -2.23, -2.47, -2.48], "images_eV": [0.0, 0.38, 0.43, 3.82, 4.08, 8.39, 2.61, 0.52, 0.0], "images_cell_moment_muB": [0, 0, 0, 0, 0, 0, 0, 0, 0]}, {"minimum_eV": 0.0, "height_A": -2.48, "nearest_neighbours_A": {"C": [2.39, 2.4]}}], "crosses_this_far_from_the_axis_A": 0.5}, "structures": {"about": "Cartesian positions in Å, from r²SCAN+rVV10, of the guest and of 24 of the sheet's atoms about its way.", "cell": [[14.728, 0.0, 0.0], [-7.364, 12.755, 0.0], [0.0, 0.0, 14.0]], "empty": ["C -0.31 -0.54 -0.22", "C 0.31 0.54 0.22", "C -1.68 2.41 0.21", "C -0.36 1.84 0.38", "C -1.77 3.87 0.25", "C 1.77 -3.87 -0.25", "C 0.36 -1.84 -0.38", "C 1.68 -2.41 -0.21", "C 1.77 0.61 0.38", "C 2.93 -0.25 0.21", "C 0.72 2.67 0.61", "C 1.95 1.96 0.61", "C 0.66 4.04 0.56", "C 2.92 -1.69 0.00", "C 4.24 0.40 0.25", "C 3.17 2.60 0.56", "C -4.24 -0.40 -0.25", "C -3.17 -2.60 -0.55", "C -2.93 0.25 -0.21", "C -1.77 -0.61 -0.38", "C -2.92 1.69 0.00", "C -0.66 -4.04 -0.55", "C -1.95 -1.96 -0.61", "C -0.72 -2.67 -0.61"], "landing_from_above": ["Pb -0.44 -0.76 2.44", "C -0.34 -0.58 0.05", "C 0.31 0.53 0.56", "C -1.69 2.42 0.35", "C -0.36 1.85 0.57", "C -1.77 3.87 0.31", "C 1.77 -3.87 -0.19", "C 0.34 -1.85 -0.19", "C 1.69 -2.43 -0.07", "C 1.78 0.61 0.57", "C 2.94 -0.25 0.35", "C 0.74 2.69 0.66", "C 1.96 1.98 0.66", "C 0.67 4.06 0.50", "C 2.92 -1.69 0.13", "C 4.24 0.40 0.31", "C 3.18 2.61 0.50", "C -4.24 -0.40 -0.19", "C -3.17 -2.58 -0.63", "C -2.94 0.25 -0.07", "C -1.77 -0.63 -0.19", "C -2.92 1.68 0.13", "C -0.65 -4.04 -0.63", "C -1.94 -1.96 -0.61", "C -0.72 -2.66 -0.61"], "top_of_the_path": ["Pb -0.41 0.26 -1.00", "C 0.88 -1.18 -1.96", "C 1.64 -0.17 -2.37", "C -1.86 2.61 -0.48", "C -0.59 2.23 -0.97", "C -1.87 3.98 -0.10", "C 1.81 -3.93 -0.02", "C 0.57 -2.09 -0.96", "C 1.83 -2.57 -0.41", "C 2.13 0.57 -1.16", "C 3.08 -0.28 -0.48", "C 0.69 2.76 -0.72", "C 1.94 1.96 -0.75", "C 0.64 4.04 -0.16", "C 3.01 -1.76 -0.35", "C 4.26 0.40 -0.05", "C 3.07 2.56 -0.15", "C -4.38 -0.36 0.02", "C -3.17 -2.56 0.06", "C -3.18 0.31 -0.35", "C -2.18 -0.60 -0.73", "C -3.08 1.78 -0.32", "C -0.68 -3.95 -0.04", "C -2.00 -1.95 -0.43", "C -0.73 -2.64 -0.53"]}, "run_times": ["relaxation with r²SCAN+rVV10 in our DFT code (2 atoms): 4 s on 8 vCPUs (AMD EPYC).", "starting structures, relaxed by the learned potential PET-MAD-S 1.6 (72 atoms): 119 s on 4 vCPUs (AMD EPYC).", "r²SCAN+rVV10 relaxations in our DFT code, with searches for lower electronic states, 11 runs (72 to 73 atoms): 77 to 605 s each on 16 vCPUs (AMD EPYC, Intel Xeon).", "a search for resting places and paths, by the learned potential PET-MAD-S 1.6 (73 atoms): 1,154 s on 8 vCPUs (Intel Xeon).", "r²SCAN+rVV10 climbing elastic band in our DFT code, with a search for lower electronic states at its top (73 atoms): 495 s on 16 vCPUs (AMD EPYC).", "single points in our DFT code, with searches for lower electronic states, by r²SCAN+rVV10, rev-vdW-DF2, RPBE, 4 runs (1 to 73 atoms): 116 to 465 s each on 16 vCPUs (AMD EPYC, Intel Xeon).", "HSE06+rVV10 single point in our DFT code, started from r²SCAN+rVV10's, with searches for lower electronic states, 2 runs (73 atoms): 32 to 33 s each on one H100.", "single points in our DFT code, with searches for lower electronic states, by r²SCAN+rVV10 (72 atoms): 349 s on 16 vCPUs (AMD EPYC).", "HSE06+rVV10 single point in our DFT code, started from r²SCAN+rVV10's, with searches for lower electronic states, 2 runs (1 to 72 atoms): 27 to 31 s each on one H200.", "r²SCAN+rVV10 relaxation of the solid metal in our DFT code (1 atoms): 6 s on 8 vCPUs (AMD EPYC)."]}